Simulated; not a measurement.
{"formula": "Cs2CoPd2Se4", "space_group": "Fmmm", "property": "magnetic ground state among collinear orders", "method": {"name": "r²SCAN+rVV10", "program": "dft", "known_error": "On insulators without a U in our tests, it told rightly whether a magnet has a net moment or is an antiferromagnet in 124 of 135, missed measured ordered moments by 0.4 μB on average, and gave an order to 9 of 22 that really have none. Its competing phases and elements may have used any of our builds. Put on one zero, their energies agreed within 0.13 meV per atom in nine of ten, but about one magnetic run in fifty ended in another state."}, "notes": ["The moments are spins alone, and a site's is that within a sphere whose radius is about 0.4 of its atom's shortest bond.", "r²SCAN's large moments can open a gap in a chalcogenide or pnictide of Fe, Co or Ni that is really a metal, as FeSe is, though a real gap may also be over twice as wide."], "caution": "Some of these results are doubtful; see the notes after them.", "structure": {"cell": {"a": 6.517, "b": 10.671, "c": 14.445}, "sites": [["Cs", "8i", 0, 0, 0.3435], ["Co", "4a", 0, 0, 0], ["Pd", "8e", 0.25, 0.25, 0], ["Se", "16m", 0, 0.1614, 0.1106]], "relaxed_in": "r²SCAN+rVV10", "starting_structure": "a calculated one, made by putting other elements into a structure from the Materials Project or the Crystallography Open Database and relaxing it with the learned potential PET-OMat"}, "values": {"magnetic_order": "antiferromagnetic", "kind_of_order_is_decided_in_this_method": true, "net_moment_μB_per_formula_unit": 0.0, "site_moments_μB": {"Co": [1.15, -1.15]}, "list_of_orders": [{"order": "the ground state's order (spins opposed in 3/4 of the Co–Co pairs at 6.24 Å and 1/4 at 7.93 Å)", "energy_meV_per_magnetic_atom": -8.2}, {"order": "spins opposed in 3/4 of the Co–Co pairs at 6.24 Å and 3/4 at 7.93 Å", "energy_meV_per_magnetic_atom": -8.0}, {"order": "spins opposed in half of the Co–Co pairs at 6.24 Å and half at 7.93 Å", "energy_meV_per_magnetic_atom": -7.1}, {"order": "spins opposed in all of the Co–Co pairs at 6.24 Å and none at 7.93 Å", "energy_meV_per_magnetic_atom": -5.9}, {"order": "parallel spins", "energy_meV_per_magnetic_atom": 0}]}, "ground_state": {"method": "r²SCAN+rVV10", "program": "dft", "energy_above_hull_meV_per_atom": 30}, "notes_on_the_results": {"notes": ["By their coarse meshes of k-points, the list's energies can be several meV off.", "Spins are opposed in 3/4 of the Co–Co pairs at 6.25 Å and in half at 6.52 Å. With its spins parallel, the net moment is 1.00 μB per formula unit, which counts the spin outside the spheres too.", "This is the lowest state found from nine collinear starts. The list's distances and energies, per Co, are from rougher runs with fewer k-points, on the structure to which parallel spins first relaxed. With the two compared states relaxed and with the full k-points, this state lies 1.8 meV per Co below parallel spins. The list leaves out further states, from −5.7 up.", "Parallel spins gain 12.3 meV per Co by a distortion that changes the crystal's symmetry, to which an opposed order led, and the comparison allows for that.", "In its magnetic order, a distortion strains the crystal by up to 1.1% and shifts atoms by up to 0.02 Å, which is averaged out in the structure that is given."]}}